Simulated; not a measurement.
{"formula": "Ti4PS5", "space_group": "C2/m", "property": "Bader charges", "method": {"name": "r²SCAN, with Bader's analysis of the density", "program": "our DFT code", "known_error": "In our tests on over 100 crystals, our DFT code's and VASP's mean charges of an element differed by 0.01 e in the median, and by about 0.3 e at most, in perchlorates, where our DFT code's match a calculation with all the electrons."}, "notes": ["Sites are numbered by element in the order of the structure's list, and are given only where an element's atoms differ by 0.05 e or more.", "A Bader charge is not an oxidation state: in a salt it's usually smaller, and in an alloy it also counts how the atoms share the space.", "Our own script averages the atoms' charges, and gives any maximum of the density on a bond between two like atoms of a non-metal or metalloid to those atoms.", "Electrons between the atoms, as in an electride, count as an atom's unless the density has a maximum there."], "structure": {"cell": {"a": 15.041, "b": 3.459, "c": 7.009, "beta": 101.7}, "sites": [["Ti", "4i", 0.1676, 0, 0.0812], ["Ti", "4i", 0.498, 0, 0.7541], ["P", "2a", 0, 0, 0], ["S", "2c", 0, 0, 0.5], ["S", "4i", 0.3317, 0, 0.1721], ["S", "4i", 0.3358, 0, 0.6791]], "relaxed_in": "r²SCAN", "starting_structure": "a calculated one from the Alexandria database"}, "values": {"mean_charges_e": {"Ti": 1.71, "P": -1.58, "S": -1.05}, "charges_of_unlike_sites_e": {"Ti1": 1.74, "Ti2": 1.68, "S1": -1.11, "S2": -1.11, "S3": -0.96}, "mean_basin_volumes_Å3": {"Ti": 9.2, "P": 20.9, "S": 24.2}}, "ground_state": {"method": "r²SCAN", "program": "our DFT code", "energy_above_hull_meV_per_atom": 69, "magnetic_order": "none"}, "run_times": {"this_property": ["Our DFT code, r²SCAN single point with Bader charges (10 atoms, 576 k-points): 8 s on 16 vCPUs (AMD EPYC)."]}}